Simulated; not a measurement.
{"formula": "La11In6Ge4", "space_group": "I4/mmm", "property": "magnetic moments under pressure", "method": {"name": "r²SCAN, from cells of slightly less and more volume with the shape and atoms relaxed, at 0 K", "program": "dft", "known_error": "In our tests of r²SCAN on three strongly magnetic metals, the net moment's fall with pressure was within 12% of the measured one in two of them, but three times too small in YFe₂, and in 29 crystals whose d ln m/d ln V was 1 or more, another meta-GGA found no magnetic order in half, and typically differed by a factor of two in the rest."}, "caution": "The crystal's structure or ground state is in some doubt; see the notes after the results.", "values": {"log_moment_slope_with_log_volume": -7.23, "hydrostatic_bulk_modulus_GPa": 52.3}, "structure": {"cell": {"a": 12.236, "c": 17.004}, "sites": [["La", "4e", 0, 0, 0.3397], ["La", "8h", 0.1671, 0.1671, 0], ["La", "16n", 0, 0.2517, 0.1892], ["La", "16n", 0, 0.3446, 0.4043], ["In", "8h", 0.3728, 0.3728, 0], ["In", "16m", 0.2077, 0.2077, 0.3298], ["Ge", "4d", 0, 0.5, 0.25], ["Ge", "4e", 0, 0, 0.1254], ["Ge", "8i", 0.344, 0, 0]], "relaxed_in": "r²SCAN", "starting_structure": "a calculated one from the Open Quantum Materials Database"}, "ground_state": {"method": "r²SCAN", "program": "dft", "energy_above_hull_meV_per_atom": 9, "magnetic_order": "ferromagnetic", "kind_of_order_is_decided_in_this_method": false}, "notes_on_the_results": {"notes": ["With 2% less and more volume (steps of 0.02 in ln V), and the shape and atoms relaxed, in the same magnetic order, the pressure changes by +1.09 and −1.01 GPa, which is a bulk modulus of 52.3 GPa. Each 1% of volume changes a by 0.26% and c by 0.48%.", "The integral of the spin density's size, which is 0.05 μB per atom, changes by +14.27% when squeezed and by −14.66% when stretched, so d ln m/d ln V is −7.23. The net moment changes by +0.146 and −0.145 μB per formula unit.", "The remaining notes are on the crystal's structure and ground state.", "The magnetic order is undecided, since a rougher run with opposed spins, which are slight within the atomic spheres, ended near or below parallel spins and wasn't followed up. DFT often gives a metal weak moments that the real one lacks, so this one's may not be real."]}, "run_times": {"this_property": ["r²SCAN relaxation in a fixed cell, 5 runs (42 atoms, 75 k-points, spin-polarised): from 2.7 min (1 step) to 4.8 min (4 steps) on 16 vCPUs (AMD EPYC), summing to 18 min."]}}